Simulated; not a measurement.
{"formula": "TiMnIrSn", "space_group": "F-43m", "property": "magnetic moments under pressure", "method": {"name": "r²SCAN, from cells of slightly less and more volume with the shape and atoms relaxed, at 0 K", "program": "dft", "known_error": "In our tests of r²SCAN on three strongly magnetic metals, the net moment's fall with pressure was within 12% of the measured one in two of them, but three times too small in YFe₂, and in 29 crystals whose d ln m/d ln V was 1 or more, another meta-GGA found no magnetic order in half, and typically differed by a factor of two in the rest."}, "notes": ["The values leave out spin–orbit coupling.", "The remaining notes are on the crystal's structure and ground state.", "r²SCAN can give a metal moments that are too large, or that the real one lacks, and can choose the wrong order."], "caution": "Some of these results are doubtful; see the notes after them.", "structure": {"cell": {"a": 6.339}, "sites": [["Ti", "4a", 0, 0, 0], ["Mn", "4c", 0.25, 0.25, 0.25], ["Ir", "4d", 0.75, 0.75, 0.75], ["Sn", "4b", 0.5, 0.5, 0.5]], "relaxed_in": "r²SCAN", "starting_structure": "a calculated one from the Open Quantum Materials Database"}, "values": {"log_moment_slope_with_log_volume": 0.83, "hydrostatic_bulk_modulus_GPa": 162}, "ground_state": {"method": "r²SCAN", "program": "dft", "energy_above_hull_meV_per_atom": 126, "magnetic_order": "antiferromagnetic"}, "notes_on_the_results": {"notes": ["With 2% less and more volume (steps of 0.02 in ln V), and the shape and atoms relaxed, in the same magnetic order, the pressure changes by +3.38 and −3.09 GPa, which is a bulk modulus of 162 GPa.", "The integral of the spin density's size, which is 1.04 μB per atom, changes by −1.70% when squeezed and by +1.61% when stretched, so d ln m/d ln V is 0.83.", "Its elastic constants didn't settle whether the structure is mechanically stable, and these results are for it with its symmetry kept.", "The remaining notes are on the crystal's structure and ground state.", "In its magnetic order, a distortion strains the crystal by up to 2.8%, which is averaged out in the structure that is given."]}, "run_times": {"this_property": ["r²SCAN relaxation in a fixed cell, 7 runs (8 atoms, 720 k-points, spin-polarised, 1 step): 15 to 22 s each on 16 vCPUs (AMD EPYC), summing to 2.1 min."]}}